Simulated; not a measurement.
{"formula": "La4SnSbN", "space_group": "Cmcm", "property": "magnetic ordering temperature, exchange couplings and magnons", "method": {"name": "r²SCAN linear response, with a classical Monte Carlo", "program": "The DFT code and UppASD 6.0.2"}, "notes": ["The spins are turned slightly, with all the electrons free to relax, and the energy is mapped on E = −Σ J e·e over pairs of unit vectors, so a positive J favours parallel spins.", "The Curie–Weiss temperature is much rougher than an ordering temperature, and can have the wrong sign where couplings compete.", "A coupling's neighbours are the number of such pairs that an atom of its first site has, on average.", "An element's sites are numbered as they come in the structure.", "The values leave out spin–orbit coupling.", "The remaining notes are on the crystal's structure and ground state.", "r²SCAN+rVV10 can give a metal moments that are too large, or that the real one lacks, and can choose the wrong order."], "caution": "Some of these results are doubtful; see the notes after them.", "values": {"curie_temperature_K": 167, "mean_field_temperature_K": 282, "curie_weiss_temperature_K": 282, "model_keeps_the_order": true, "magnon_bandwidth_meV": 211, "mean_spins_with_what_they_induce_μB": {"La1": 1.34}, "chief_couplings": [{"pair": "La1–La1", "distance_Å": 4.35, "neighbours": 2, "J_meV": 22.4}, {"pair": "La1–La1", "distance_Å": 6.89, "neighbours": 2, "J_meV": 2.8}, {"pair": "La1–La1", "distance_Å": 6.89, "neighbours": 2, "J_meV": 0.5}, {"pair": "La1–La1", "distance_Å": 7.8, "neighbours": 4, "J_meV": 7.4}, {"pair": "La1–La1", "distance_Å": 8.14, "neighbours": 4, "J_meV": 0.8}, {"pair": "La1–La1", "distance_Å": 9.4, "neighbours": 4, "J_meV": 1.2}, {"pair": "La1–La1", "distance_Å": 10.68, "neighbours": 2, "J_meV": -1.4}, {"pair": "La1–La1", "distance_Å": 11.66, "neighbours": 8, "J_meV": -1.1}]}, "structure": {"cell": {"a": 6.884, "b": 17.501, "c": 6.898}, "sites": [["La", "4c", 0, 0.0758, 0.25], ["La", "4c", 0, 0.4176, 0.25], ["La", "8d", 0.25, 0.25, 0], ["Sn", "4c", 0, 0.6094, 0.25], ["Sb", "4c", 0, 0.8889, 0.25], ["N", "4c", 0, 0.2756, 0.25]], "relaxed_in": "r²SCAN+rVV10", "starting_structure": "a calculated one from the Alexandria database"}, "ground_state": {"method": "r²SCAN+rVV10", "program": "dft", "energy_above_hull_meV_per_atom": 68, "magnetic_order": "ferromagnetic"}, "notes_on_the_results": {"notes": ["No d or f shell in it has a moment of over 0.25 μB, so the model takes the atoms with the largest moments for its spins. Such moments needn't act as rigid spins, so its temperatures may be far off.", "In this calculation it is a metal. The moments on La2 (0.15 μB) and La3 (0.27 μB) count as induced, and not as spins. Induced moments are by Hirshfeld's partitioning.", "All of one atom's couplings add up to: La1 +72.8 meV. The model fades them out between 12 and 24 Å, and each sum is of the faded ones, though the chief couplings are given whole.", "In the model this order is stable against every small turn, so no spiral, canting or other order lies lower.", "The magnons are from linear spin-wave theory without anisotropy, and the stiffness D of ħω = Dq² is 248 meV Å², the geometric mean of three principal values that run from 66 to 620. That is an exchange stiffness A of 0.64 pJ/m. But the long waves depend too much on distant couplings for that to be given as a value. The higher magnons would be broadened by the electrons' spin flips.", "The response is on a k-mesh of 300 points, with a smearing of 0.1 eV.", "A metal's distant couplings converge slowly. In our test on 142 metals of up to 16 atoms, by the force theorem, a k-mesh 1.5 times as fine, with the couplings faded out by 36 Å, changed the mean-field temperature by a median 1%. It changed those stiffnesses and magnon speeds that we would give as values by a median 3%, and one in ten by over 14%, and it reversed the order's stability against small turns in 9 of the metals."]}, "run_times": {"this_property": ["r²SCAN single point (14 atoms, 36 k-points, spin-polarised, light settings): 33 s on 4 vCPUs (AMD EPYC).", "r²SCAN single point with exchange couplings (14 atoms, 300 k-points, spin-polarised): 15 min on 16 vCPUs (Intel Xeon).", "UppASD, classical Heisenberg Monte Carlo temperature scan with the model's ground state and spin waves (2 spins and 286 couplings per cell, supercells of some thousands of spins): 2.9 min on 2 vCPUs (AMD EPYC).", "Together these used 4.2 vCPU-hours."]}}